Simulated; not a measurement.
{"formula": "Mg6AuIn3", "space_group": "P2_1/m", "property": "electric field gradients and quadrupole couplings", "method": {"name": "r²SCAN", "program": "dft", "known_error": "These runs use's own PAW data, which differ from the ground state's."}, "notes": ["The gradients are for atoms at rest. Vzz is the tensor's principal value of largest size. A coupling is the size of eQVzz/h, for the isotope's tabulated quadrupole moment Q (Stone, IAEA, INDC(NDS)-0833, 2021). A site's number counts its element's sites in the structure's order.", "Spin–orbit coupling is left out, which can move the gradients at and beside Au and In. In our tests it moved some heavy elements' by next to nothing, and Bi's in Bi₂Se₃ by over half."], "caution": "Some of these results are doubtful; see the notes after them.", "values": {"sites": {"Mg1": {"Vzz_1e21_V_per_m2": 0.44, "asymmetry": 0.92, "isotope": "25Mg", "quadrupole_coupling_size_MHz": 2.13, "highest_NQR_line_MHz": 0.571}, "Mg2": {"Vzz_1e21_V_per_m2": 0.85, "asymmetry": 0.74, "isotope": "25Mg", "quadrupole_coupling_size_MHz": 4.09, "highest_NQR_line_MHz": 1.13}, "Mg3": {"Vzz_1e21_V_per_m2": 0.47, "asymmetry": 0.86, "isotope": "25Mg", "quadrupole_coupling_size_MHz": 2.25, "highest_NQR_line_MHz": 0.61}, "Mg4": {"Vzz_1e21_V_per_m2": -0.92, "asymmetry": 0.35, "isotope": "25Mg", "quadrupole_coupling_size_MHz": 4.44, "highest_NQR_line_MHz": 1.3}, "Mg5": {"Vzz_1e21_V_per_m2": -0.56, "asymmetry": 0.95, "isotope": "25Mg", "quadrupole_coupling_size_MHz": 2.72, "highest_NQR_line_MHz": 0.724}, "Mg6": {"Vzz_1e21_V_per_m2": -0.67, "asymmetry": 0.44, "isotope": "25Mg", "quadrupole_coupling_size_MHz": 3.25, "highest_NQR_line_MHz": 0.941}, "Au": {"Vzz_1e21_V_per_m2": 6.87, "asymmetry": 0.29, "Vzz_axis": "at 61° to its shortest bond (to Mg)", "isotope": "197Au", "quadrupole_coupling_size_MHz": 90.8, "highest_NQR_line_MHz": 46.1}, "In1": {"Vzz_1e21_V_per_m2": -3.5, "asymmetry": 0.08, "isotope": "115In", "quadrupole_coupling_size_MHz": 65.4, "highest_NQR_line_MHz": 10.9}, "In2": {"Vzz_1e21_V_per_m2": 3.47, "asymmetry": 0.04, "isotope": "115In", "quadrupole_coupling_size_MHz": 64.8, "highest_NQR_line_MHz": 10.8}, "In3": {"Vzz_1e21_V_per_m2": -1.9, "asymmetry": 0.7, "isotope": "115In", "quadrupole_coupling_size_MHz": 35.5, "highest_NQR_line_MHz": 5.67}}}, "structure": {"cell": {"a": 9.638, "b": 4.46, "c": 10.035, "beta": 93.2}, "sites": [["Mg", "2e", 0.0483, 0.25, 0.4024], ["Mg", "2e", 0.295, 0.25, 0.0105], ["Mg", "2e", 0.3477, 0.25, 0.3069], ["Mg", "2e", 0.4482, 0.25, 0.6094], ["Mg", "2e", 0.6146, 0.25, 0.165], ["Mg", "2e", 0.847, 0.25, 0.8017], ["Au", "2e", 0.5703, 0.25, 0.8662], ["In", "2e", 0.157, 0.25, 0.7135], ["In", "2e", 0.7441, 0.25, 0.4949], ["In", "2e", 0.9491, 0.25, 0.0977]], "relaxed_in": "r²SCAN", "starting_structure": "a calculated one from the Alexandria database"}, "ground_state": {"method": "r²SCAN", "program": "dft", "energy_above_hull_meV_per_atom": 36, "magnetic_order": "none"}, "notes_on_the_results": {"notes": ["At Au, a coarser mesh of k-points changes the gradient by 5%.", "By Löwdin's projections in the DFT code, Au's d orbitals hold 9.81 electrons, and dxy + dx²−y² − (dxz + dyz)/2 − dz² is −0.01, with z along the axis of Vzz. These counts move charge from anions to cations, so they compare only between sites with like neighbours, and to about 0.03 electron. A positive imbalance makes Vzz more positive, but uneven p orbitals, which aren't counted, often outweigh it.", "The gradient at Au is less sure than the known error says. Those of linear gold(I) were 11 to 38% too small, and those of square-planar gold(III) up to 1.9 mm/s off, most of all where the measured one is near zero.", "At Mg1, Mg2, Mg3, Mg4, Mg5, Mg6, In1, In2 and In3, a coarser mesh of k-points may change the gradient by up to a quarter, or by 0.04 × 10²¹ V/m² where it is small.", "Where the asymmetry is near 1, Vzz's sign and axis say little."]}, "run_times": {"this_property": ["r²SCAN single point with electric field gradients (20 atoms, 450 k-points): 92 s on 16 vCPUs (Intel Xeon).", "r²SCAN single point with electric field gradients on a coarser k-mesh as a check (20 atoms, 210 k-points): 2.8 min on 4 vCPUs (Intel Xeon).", "r²SCAN single point (20 atoms, 210 k-points): 32 s on 16 vCPUs (AMD EPYC).", "Together these used 44 vCPU-minutes."]}}